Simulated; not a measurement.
{"material": "amorphous SiO₂/largely crystalline HfO₂ with an oxide layer of 75% Ba and 25% La", "family": "dipole layers between amorphous silica and largely crystalline hafnia", "design": {"dopant": "Ba", "codopant": "La", "share": 25}, "added_cations_1e14_per_cm2": {"Ba": 5.44, "La": 1.81}, "method": "Learned potentials made this structure. NEP89 quenched the two films, and PET-MAD relaxed them, and then, with every mass set to 25 u, melted the middle of the stack at 5000 K, held it at 3200 K for 4.5 ps, cooled it to 1400 K in 9 ps and then to 100 K, and relaxed it. r²SCAN at 500 eV (PAW, Γ point, dipole correction) then relaxed it for up to 12 steps, towards 0.12 eV/Å. Atoms tagged 0 stayed where the potentials put them, and those tagged 2 moved as one body. The undoped stacks' and crystalline oxides' values were calculated beforehand in the DFT code, with the same PAW files. A threshold shift is the vacuum step of a blank, which is the same stack with a layer of HfO₂, less this stack's.", "check_against_measurements": "This method missed its check: for six elements, differences between mean shifts were 0.32 V off, where 0.25 was allowed and predicting no change gives 0.44. That supports a large change's direction, and not its size. The other quantities are unchecked. No measured shift was compared for Ba.", "limits": "There is no silicon channel, gate metal or fixed charge, and the layer was put at the interface by hand. The potentials have no explicit long-range electrostatics. PET-MAD's energies favour large dipoles more than r²SCAN's do, so it probably exaggerates differences between layers. The slab's free faces can set its gap. The melt's height is fixed by an assumed volume for each oxide, which the added thickness mostly repeats.", "note": "This is one small glass. Its step scatters from glass to glass by 0.6 to 1.2 V, depending on the layer, so only the mean of many is a prediction. A state's shares are as the DFT code divides it among the atoms, and another division would give other shares.", "zero_of_the_shifts": "The blank only adds HfO₂ to HfO₂, which should shift nothing, yet its vacuum step lies 0.26 ± 0.05 V from that of the stack with no layer, for an unknown cause. So the zero of these shifts is unsure by about that much, and those from the blank were mostly more negative than the measured ones.", "threshold_shift_of_all_cells_V": {"mean": -1.266, "standard_error": 0.076, "cells": 128, "mean_from_the_stack_with_no_layer": -1.001}, "r2SCAN": {"vacuum_step_hafnia_less_silica_eV": -0.173, "slab_gap_eV": 3.851, "highest_filled_state_shares": {"O": 0.93, "Si": 0.0, "Hf": 0.03, "Ba": 0.04, "La": 0.0}, "lowest_empty_state_shares": {"O": 0.7, "Si": 0.23, "Hf": 0.0, "Ba": 0.04, "La": 0.02}, "threshold_shift_V": -1.688, "largest_force_left_eV_per_angstrom": 1.152, "dopants": {"Ba": {"effective_coordination_number": 5.47, "oxygen_bond_angstrom": 2.653, "share_of_its_oxygens_on_Si": 0.6, "share_of_its_oxygens_on_Hf": 0.44}, "La": {"effective_coordination_number": 4.83, "oxygen_bond_angstrom": 2.394, "share_of_its_oxygens_on_Si": 0.75, "share_of_its_oxygens_on_Hf": 0.33}}, "Si_O_Si_bridges": 41, "oxygens_on_one_Si": 14, "O_O_bonds": 0}, "structure_from_the_learned_potentials": {"cell_angstrom": [10.5, 10.5, 30.0], "elements": "O O O O Si O Si O O O O O Si O O Si Si Si O Si Si O O O Si O Si O O Si O O O Si O O O O O Si Si O O Si O O O O O Si Si O O O O O O Si Si O Si O O O Si Si O O Si O O Si O Hf Hf O O O O O O O O O O O O Hf O O Hf Hf O O O Hf Hf O O Hf O Hf Hf O Hf Hf Hf Hf O O Hf O Hf O O O O O O O O O O Hf O O O O Hf Hf Hf Hf O O O O Hf O Hf O O Hf O O O Ba O Ba O Ba O Ba O O O Ba O O La Ba La", "tags": "01001111001000010100011011110001001000001110110010001011111100011010110121211222221112211222122211121112112111222212111121112122211212222221211111111111111111111", "positions_angstrom": [[7.958, 3.794, 7.816], [6.203, 8.716, 10.27], [5.118, 6.359, 5.516], [9.864, 5.05, 6.265], [2.876, 9.733, 9.682], [10.286, 0.221, 10.249], [2.962, 4.658, 11.273], [7.362, 10.158, 12.267], [9.252, 0.925, 7.967], [0.346, 1.408, 5.834], [4.503, 4.272, 11.778], [6.62, 9.999, 7.83], [1.799, 3.466, 8.778], [5.679, 4.941, 7.604], [5.818, 0.955, 5.656], [1.734, 7.56, 11.34], [1.825, 1.175, 6.512], [6.285, 8.904, 11.932], [1.164, 7.209, 6.722], [4.845, 2.131, 6.207], [5.746, 4.946, 5.972], [6.306, 3.725, 9.855], [6.227, 2.218, 11.904], [1.703, 10.051, 6.517], [0.912, 1.358, 10.615], [4.973, 9.296, 12.712], [7.958, 6.274, 12.078], [7.062, 4.872, 12.026], [5.318, 7.782, 7.845], [0.31, 5.913, 7.296], [3.46, 8.271, 6.171], [1.94, 4.164, 12.388], [8.858, 8.914, 8.996], [5.643, 9.071, 8.778], [2.7, 8.875, 11.035], [2.117, 8.838, 8.596], [7.311, 4.863, 5.507], [4.976, 3.59, 5.455], [1.847, 2.175, 7.8], [2.095, 8.552, 6.997], [9.504, 7.497, 9.601], [2.67, 6.254, 11.0], [7.799, 0.866, 10.101], [9.296, 1.217, 6.338], [9.107, 5.942, 13.128], [0.703, 2.816, 9.896], [4.357, 10.012, 9.096], [9.771, 6.56, 8.322], [8.486, 6.691, 10.575], [6.4, 3.652, 8.288], [5.002, 7.804, 6.245], [8.697, 2.614, 5.761], [0.412, 7.696, 10.366], [8.28, 0.032, 5.788], [1.194, 7.721, 12.811], [8.748, 1.851, 12.524], [2.996, 3.92, 9.766], [8.97, 0.051, 9.287], [7.555, 1.199, 11.698], [2.984, 7.709, 17.405], [6.719, 10.214, 6.192], [3.318, 1.574, 5.934], [5.481, 2.404, 7.717], [1.024, 1.393, 12.207], [1.661, 0.409, 15.681], [8.514, 4.124, 6.319], [2.335, 0.719, 10.048], [6.064, 8.851, 5.568], [6.01, 3.807, 11.419], [7.025, 7.553, 12.52], [1.253, 4.799, 8.029], [4.205, 6.606, 17.275], [6.331, 2.402, 22.721], [8.939, 9.384, 20.356], [7.796, 2.4, 24.114], [10.2, 7.569, 20.732], [4.938, 2.48, 18.941], [1.078, 5.902, 22.724], [1.078, 9.407, 22.721], [1.081, 2.405, 22.731], [9.054, 9.415, 22.523], [3.842, 7.656, 24.48], [7.727, 4.131, 20.546], [7.465, 2.302, 18.851], [9.675, 3.94, 15.213], [6.648, 4.148, 24.543], [3.805, 9.416, 22.524], [0.962, 0.769, 19.009], [4.67, 5.88, 18.727], [3.84, 4.154, 24.491], [5.218, 7.65, 23.014], [7.801, 5.899, 24.113], [4.905, 4.241, 20.802], [1.403, 7.655, 24.533], [9.056, 2.403, 22.532], [5.212, 0.652, 23.013], [6.346, 4.118, 19.007], [7.69, 7.728, 20.694], [5.841, 0.665, 17.069], [10.462, 0.655, 23.016], [4.952, 7.612, 20.835], [6.263, 7.762, 19.194], [3.601, 9.362, 20.496], [6.654, 7.65, 24.539], [3.447, 5.893, 20.409], [6.212, 0.664, 19.102], [7.801, 9.404, 24.11], [3.598, 2.464, 20.412], [7.443, 9.381, 18.802], [10.151, 2.385, 18.8], [2.55, 5.902, 24.11], [6.328, 9.402, 22.724], [2.549, 2.404, 24.118], [9.088, 4.154, 24.487], [10.193, 4.079, 20.936], [1.397, 0.652, 24.542], [2.201, 2.587, 18.829], [3.862, 5.584, 16.113], [2.43, 7.79, 20.203], [7.304, 6.039, 18.889], [9.088, 0.652, 24.488], [10.49, 9.439, 18.92], [2.376, 4.159, 20.813], [8.754, 5.95, 20.429], [6.645, 0.652, 24.539], [1.993, 0.226, 17.319], [3.839, 0.655, 24.487], [1.4, 4.156, 24.545], [10.466, 7.655, 23.011], [8.796, 2.328, 20.427], [0.809, 7.396, 18.647], [10.464, 4.152, 23.019], [6.614, 4.078, 17.064], [9.055, 5.905, 22.527], [9.093, 7.656, 24.48], [3.808, 5.9, 22.527], [2.55, 9.407, 24.108], [3.806, 2.407, 22.532], [5.213, 4.149, 23.018], [2.046, 5.678, 18.834], [6.329, 5.898, 22.728], [0.913, 4.104, 19.364], [4.805, 9.454, 18.91], [7.728, 0.581, 20.622], [2.805, 1.478, 15.174], [4.118, 3.1, 16.57], [0.1, 7.322, 16.862], [8.392, 5.924, 16.184], [10.254, 0.706, 20.838], [10.155, 9.848, 13.205], [0.117, 0.75, 15.389], [1.754, 6.821, 15.041], [2.187, 9.526, 14.978], [5.56, 7.564, 17.085], [2.455, 0.521, 20.314], [3.562, 0.873, 12.75], [10.029, 5.672, 18.868], [4.954, 0.703, 20.861], [4.273, 9.626, 16.532], [8.484, 2.05, 16.417], [10.203, 3.677, 13.13]]}, "structure_after_r2SCAN": {"cell_angstrom": [10.5, 10.5, 30.0], "elements": "O O O O Si O Si O O O O O Si O O Si Si Si O Si Si O O O Si O Si O O Si O O O Si O O O O O Si Si O O Si O O O O O Si Si O O O O O O Si Si O Si O O O Si Si O O Si O O Si O Hf Hf O O O O O O O O O O O O Hf O O Hf Hf O O O Hf Hf O O Hf O Hf Hf O Hf Hf Hf Hf O O Hf O Hf O O O O O O O O O O Hf O O O O Hf Hf Hf Hf O O O O Hf O Hf O O Hf O O O Ba O Ba O Ba O Ba O O O Ba O O La Ba La", "tags": "01001111001000010100011011110001001000001110110010001011111100011010110121211222221112211222122211121112112111222212111121112122211212222221211111111111111111111", "positions_angstrom": [[7.958, 3.794, 7.816], [6.191, 8.764, 10.287], [5.118, 6.359, 5.516], [9.864, 5.05, 6.265], [2.872, 9.743, 9.662], [10.352, 0.188, 10.185], [3.184, 4.735, 11.07], [7.461, 10.145, 12.28], [9.252, 0.925, 7.967], [0.346, 1.408, 5.834], [4.674, 4.353, 11.656], [6.62, 9.999, 7.83], [1.799, 3.466, 8.778], [5.679, 4.941, 7.604], [5.818, 0.955, 5.656], [1.878, 7.477, 11.232], [1.825, 1.175, 6.512], [6.37, 8.921, 11.951], [1.164, 7.209, 6.722], [4.845, 2.131, 6.207], [5.746, 4.946, 5.972], [6.413, 3.663, 9.849], [6.342, 2.232, 11.95], [1.703, 10.051, 6.517], [0.925, 1.327, 10.605], [5.15, 9.301, 12.896], [8.017, 6.311, 12.016], [7.243, 4.843, 11.99], [5.318, 7.782, 7.845], [0.31, 5.913, 7.296], [3.46, 8.271, 6.171], [2.169, 4.316, 12.213], [8.858, 8.914, 8.996], [5.643, 9.071, 8.778], [2.714, 8.91, 11.033], [2.117, 8.838, 8.596], [7.311, 4.863, 5.507], [4.976, 3.59, 5.455], [1.847, 2.175, 7.8], [2.095, 8.552, 6.997], [9.547, 7.519, 9.595], [2.89, 6.301, 10.662], [7.891, 0.902, 10.16], [9.296, 1.217, 6.338], [9.25, 6.103, 12.989], [0.725, 2.832, 9.917], [4.357, 10.012, 9.096], [9.771, 6.56, 8.322], [8.484, 6.718, 10.503], [6.4, 3.652, 8.288], [5.002, 7.804, 6.245], [8.697, 2.614, 5.761], [0.468, 7.642, 10.378], [8.28, 0.032, 5.788], [1.491, 7.338, 12.748], [8.818, 1.896, 12.64], [3.093, 3.876, 9.647], [8.999, 0.052, 9.298], [7.69, 1.19, 11.78], [4.048, 7.535, 16.031], [6.719, 10.214, 6.192], [3.318, 1.574, 5.934], [5.481, 2.404, 7.717], [1.064, 1.417, 12.176], [2.454, 0.53, 15.364], [8.514, 4.124, 6.319], [2.333, 0.734, 9.961], [6.064, 8.851, 5.568], [6.168, 3.797, 11.411], [7.038, 7.525, 12.472], [1.253, 4.799, 8.029], [5.268, 6.468, 16.158], [7.001, 2.385, 21.783], [9.59, 9.408, 19.451], [8.466, 2.382, 23.175], [10.866, 7.53, 19.845], [5.606, 2.437, 18.026], [1.748, 5.885, 21.786], [1.749, 9.389, 21.782], [1.751, 2.388, 21.792], [9.724, 9.398, 21.585], [4.512, 7.639, 23.542], [8.387, 4.091, 19.717], [8.114, 2.266, 18.003], [10.627, 4.098, 14.685], [7.318, 4.13, 23.605], [4.475, 9.399, 21.586], [1.571, 0.761, 17.991], [5.403, 5.822, 17.704], [4.511, 4.137, 23.552], [5.888, 7.633, 22.076], [8.471, 5.882, 23.174], [5.575, 4.257, 19.845], [2.074, 7.638, 23.594], [9.727, 2.386, 21.593], [5.882, 0.635, 22.075], [7.024, 4.086, 18.202], [8.359, 7.738, 19.816], [6.641, 0.628, 16.126], [11.132, 0.638, 22.077], [5.585, 7.571, 19.896], [6.961, 7.769, 18.325], [4.256, 9.419, 19.52], [7.324, 7.633, 23.601], [4.154, 5.893, 19.387], [6.886, 0.608, 18.178], [8.471, 9.387, 23.171], [4.209, 2.412, 19.446], [8.168, 9.361, 17.879], [10.779, 2.435, 17.917], [3.221, 5.885, 23.171], [6.998, 9.384, 21.786], [3.219, 2.386, 23.18], [9.758, 4.137, 23.549], [10.868, 4.093, 20.006], [2.067, 0.635, 23.604], [2.836, 2.571, 17.873], [5.049, 5.377, 15.025], [3.113, 7.824, 19.115], [7.939, 5.994, 18.111], [9.758, 0.634, 23.55], [11.148, 9.416, 18.078], [3.062, 4.175, 19.816], [9.408, 5.908, 19.55], [7.315, 0.635, 23.6], [3.206, -0.009, 16.759], [4.509, 0.638, 23.548], [2.07, 4.139, 23.606], [11.136, 7.638, 22.073], [9.48, 2.303, 19.527], [1.4, 7.418, 17.86], [11.135, 4.134, 22.08], [7.472, 4.084, 16.269], [9.725, 5.888, 21.589], [9.763, 7.639, 23.542], [4.478, 5.883, 21.589], [3.22, 9.39, 23.17], [4.476, 2.39, 21.594], [5.883, 4.131, 22.08], [2.694, 5.701, 17.814], [6.999, 5.881, 21.79], [1.577, 4.098, 18.41], [5.544, 9.38, 17.976], [8.37, 0.551, 19.733], [3.262, 1.762, 14.674], [5.263, 2.974, 15.545], [0.827, 7.493, 16.01], [9.069, 6.046, 15.602], [10.911, 0.716, 19.889], [10.764, 9.333, 13.754], [0.92, 0.806, 15.894], [2.423, 5.884, 14.636], [2.55, 9.866, 14.224], [6.601, 7.457, 16.156], [3.08, 0.544, 19.408], [3.695, 0.926, 12.372], [10.646, 5.68, 17.95], [5.601, 0.661, 19.916], [5.128, 9.488, 15.406], [9.098, 2.138, 15.638], [10.412, 3.834, 12.616]]}, "run_times": ["melt and quench of 2 cells with the learned potential PET-MAD, 64 runs (161 atoms): 2,527 to 5,559 s each on 4 vCPUs (AMD EPYC, Intel Xeon).", "r²SCAN relaxation, 128 runs (161 atoms): 138 to 1,475 s each on 16 vCPUs (AMD EPYC, Intel Xeon).", "HSE06 single point, 4 runs (161 atoms): 414 to 770 s each on 16 vCPUs (AMD EPYC, Intel Xeon)."]}